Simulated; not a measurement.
{"formula": "SnNb2O6", "space_group": "R3m", "property": "spin–orbit splittings at the band edges", "method": {"name": "r²SCAN with spin–orbit coupling", "program": "dft", "known_error": "In our tests on 11 semiconductors with no atom heavier than tellurium, r²SCAN's split-off energies were typically 5% under the measured ones (in Carrier and Wei, arXiv:cond-mat/0403409), while its gaps are usually too narrow, and its spin splittings have had only one test against measurement (Sakano et al., arXiv:1205.3005)."}, "notes": ["The bands, and so the gap, were made self-consistent with spin–orbit coupling, with no atom moved.", "Coordinates of k are in the reciprocal axes of the conventional cell.", "The remaining notes are on the crystal's structure and ground state.", "The gap in r²SCAN is typically 20 to 30% too narrow, by our tests."], "caution": "The crystal's structure or ground state is in some doubt; see the notes after the results.", "values": {"r²SCAN_gap_without_the_coupling_eV": 2.44, "r²SCAN_gap_with_the_coupling_eV": 2.42, "valence_top_at": "near k = (0, 0.54, 0.46)", "conduction_bottom_at": "near k = (0.33, 0.33, 0)", "valence_spin_splitting_meV": 0, "conduction_spin_splitting_meV": 26}, "measured": ["Measured on SnNb2O6 (C2/c): optical gap 2.3 eV (powder, diffuse reflectance).", "Measured on Nb2SnO6 (C2/c): optical gap 2.33 eV (roughly, with about 2.45 eV in most powders from a flux, at an unstated temperature, by diffuse reflectance)."], "structure": {"cell": {"a": 10.583, "c": 11.589}, "sites": [["Sn", "3a", 0, 0, 0], ["Sn", "3a", 0, 0, 0.2716], ["Sn", "3a", 0, 0, 0.6116], ["Nb", "18c", 0.0169, 0.3383, 0.1366], ["O", "9b", 0.0892, 0.9108, 0.1287], ["O", "9b", 0.1554, 0.8446, 0.789], ["O", "9b", 0.1799, 0.8201, 0.5136], ["O", "9b", 0.2339, 0.7661, 0.1764], ["O", "18c", 0.0499, 0.381, 0.9837]], "relaxed_in": "r²SCAN", "starting_structure": "a guess, made by putting other elements into another crystal's structure, and relaxing or resizing it with learned potentials"}, "ground_state": {"method": "r²SCAN", "program": "dft", "energy_above_hull_meV_per_atom": 30, "magnetic_order": "none"}, "notes_on_the_results": {"notes": ["Without the coupling, neither edge is a threefold level that lies clear of the other bands, so no split-off energy is given.", "Spins at the valence edge: the band's two branches lie within 1 meV of each other. The edge is a valley away from the k-points at which time reversal makes them meet, so it has no linear coefficient.", "Spins at the conduction edge: the band's two branches lie 26 meV apart. The edge lies 0.198 Å⁻¹ from the zone-boundary point k = (0.5, 0.5, 0), where time reversal makes them meet, and 28 meV lower than the band there. That is more than the splitting, so the edge has been moved by something else, and no linear coefficient describes it. Close to that point the band's branches part by 2αk, with α of 0.12 eV Å along [1 1 0], 0.08 along [1 −1 0], and next to nothing at right angles to both, which doesn't count as the edge's.", "The remaining notes are on the crystal's structure and ground state.", "The crystal lies 30 meV per atom above another structure of this formula, a measured one (COD 9004194) in space group C2/c."]}, "run_times": {"this_property": ["r²SCAN+SOC single point with band energies (27 atoms, 32 k-points, with a search for the band edges over many further k-points): 67 s on 16 vCPUs (AMD EPYC)."]}}